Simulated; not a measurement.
{"formula": "YInAl2", "space_group": "P4/mmm", "property": "Bader charges", "method": {"name": "r²SCAN, with Bader's analysis of the density", "program": "our DFT code", "known_error": "In our tests on over 100 crystals, our DFT code's and VASP's mean charges of an element differed by 0.01 e in the median, and by about 0.3 e at most, in perchlorates, where our DFT code's match a calculation with all the electrons."}, "notes": ["A Bader charge is not an oxidation state: in a salt it's usually smaller, and in an alloy it also counts how the atoms share the space.", "Our own script averages the atoms' charges, and gives any maximum of the density on a bond between two like atoms of a non-metal or metalloid to those atoms.", "Electrons between the atoms, as in an electride, count as an atom's unless the density has a maximum there."], "values": {"mean_charges_e": {"Y": 1.34, "In": -0.75, "Al": -0.29}, "mean_basin_volumes_Å3": {"Y": 16.1, "In": 25.7, "Al": 20.8}}, "structure": {"cell": {"a": 4.395, "c": 4.316}, "sites": [["Y", "1a", 0, 0, 0], ["In", "1c", 0.5, 0.5, 0], ["Al", "2e", 0, 0.5, 0.5]], "relaxed_in": "r²SCAN", "starting_structure": "a calculated one from the Alexandria database"}, "ground_state": {"method": "r²SCAN", "program": "our DFT code", "energy_above_hull_meV_per_atom": 64, "magnetic_order": "none"}, "run_times": {"this_property": ["Our DFT code, r²SCAN single point with Bader charges (4 atoms, 2,420 k-points): 14 s on 4 vCPUs (AMD EPYC)."]}}